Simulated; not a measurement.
{"formula": "Ag2PO3F", "space_group": "C2/c", "property": "point defect", "of": {"defect": "F vacancy"}, "method": {"name": "HSE06 supercell at one k-point, with the atoms held where r²SCAN left them after a search in PBEsol, and corrected for its size", "program": "VASP 6.6.1, with our DFT code for the band gap and the permittivities, and pydefect 0.10.1 for the correction", "known_error": "Seven anion vacancies' levels were 0.5 eV from measured ones on average."}, "notes": ["Charges from +1 to −1 were calculated, in a supercell of 112 atoms whose images lie 10.8 Å apart. There, at one mean-value k-point, away from Γ, VASP relaxed six defect structures with PBEsol, and then, with r²SCAN, the best at each charge that the defect held. A relaxation stops, often at its first step in the second functional, once it is predicted to gain under 4 meV more in the first or 8 meV in the second, and that gain is counted. One that runs out of steps may have up to 50 meV left. The size correction (after Kumagai and Oba) uses a static permittivity of 7.5 to 9.1 by axis.", "Only the nearest neighbours are listed, so longer bonds may be left out.", "The remaining notes are on the crystal's structure and ground state.", "r²SCAN puts Cu's and Ag's filled d levels too high, so such a compound's gap is typically 0.8 to 1.5 eV too narrow, and can close."], "caution": "Some of these results are doubtful; see the notes after them.", "values": {"host_band_gap_eV": 2.67, "stable_charges": [1, 0, -1], "transition_levels": [{"charges": "+1/0", "above_valence_band_eV": 1.72, "below_conduction_band_eV": 0.96}, {"charges": "0/-1", "above_valence_band_eV": 1.73, "below_conduction_band_eV": 0.95}]}, "structure": {"cell": {"a": 9.35, "b": 5.446, "c": 14.825, "beta": 84.83}, "sites": [["Ag", "4a", 0, 0, 0], ["Ag", "4e", 0, 0.0336, 0.25], ["Ag", "8f", 0.1255, 0.4466, 0.6768], ["P", "8f", 0.1947, 0.4506, 0.883], ["O", "8f", 0.0802, 0.2547, 0.8751], ["O", "8f", 0.1539, 0.1491, 0.1146], ["O", "8f", 0.1839, 0.3364, 0.3176], ["F", "8f", 0.1571, 0.4339, 0.4805]], "relaxed_in": "r²SCAN", "starting_structure": "a measured one from the Crystallography Open Database"}, "ground_state": {"method": "r²SCAN", "program": "our DFT code", "energy_above_hull_meV_per_atom": 4, "magnetic_order": "none"}, "notes_on_the_results": {"notes": ["VASP then ran HSE06 on three of the defect's structures and on the perfect cell, with the atoms held. Those are the states that were stable in r²SCAN or might become so, and the hybrid hasn't tested any other charge. The valence-band top is the perfect cell's highest level, moved by r²SCAN's step from its k-point to the true top, and the gap of 2.7 eV is HSE06's by our DFT code.", "As the Fermi level rises through the gap, the defect's charge goes from +1 to 0, then −1. (+1/0) lies 1.72 eV above the valence-band top and 0.96 eV below the conduction-band bottom. (0/−1) lies 1.73 eV above the valence-band top and 0.95 eV below the conduction-band bottom.", "Counting from the valence-band top, the study from r²SCAN's energies, in the same gap, has (+1/0) at 1.55 eV; (0/−1) at 1.71 eV.", "At a charge of +1, its nearest P (at first 1.59 Å away) moves about 0.25 Å outwards. At a charge of 0, with one unpaired electron and 66% of the atoms' spin on one Ag, two O and one P, one O atom nearby moves 1.0 Å towards the site, and then has 1 P at 1.52 Å. At a charge of −1, one Ag atom nearby moves 1.4 Å towards the site, and then has 1 P at 2.33 Å, 2 O at 2.42 to 2.70 Å and 1 Ag at 2.96 Å.", "The charge 0 is stable by only 0.01 eV, which is within this method's error, so it may not be stable at all. HSE06 often makes so wide a gap too narrow, by a few tenths of an eV or, in the widest, by over 2 eV, so levels may lie further from one edge or both than is given, and one just inside the true gap may be missed."]}, "run_times": {"this_property": ["Our DFT code, r²SCAN single point (28 atoms, 24 k-points): 15 s on 4 vCPUs (AMD EPYC).", "Our DFT code, HSE06 single point with band energies (28 atoms, 42 k-points, bands at 2 k-points): 7.6 min on 16 vCPUs (AMD EPYC).", "Our DFT code, r²SCAN single point with band energies (28 atoms, 54 k-points, bands at 4 k-points): 11 s on 16 vCPUs (AMD EPYC).", "Our DFT code, r²SCAN DFPT Γ-point phonons, permittivity and Born charges with their ground state (28 atoms, 72 k-points, further k-points of its own for the field's response): 6.0 min on 16 vCPUs (AMD EPYC).", "pydefect, finite-size charge corrections, 7 runs: 2 to 3 s each on 4 vCPUs (AMD EPYC), summing to 18 s.", "Its runs, timed or not, include those on the perfect crystal, and the semilocal search for the defect's structures."]}}